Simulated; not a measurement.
{"formula": "HfNi9Si2", "space_group": "P4/mmm", "property": "electric field gradients and quadrupole couplings", "method": {"name": "r²SCAN", "program": "our DFT code", "known_error": "In our tests on 74 crystals, 83 quadrupole couplings of various elements lay typically 10% from the measured ones, and within 25% four times in five, though small ones can be far off."}, "notes": ["The gradients are for atoms at rest. Vzz is the tensor's principal value of largest size. A coupling is the size of eQVzz/h, for the isotope's tabulated quadrupole moment Q (Stone, IAEA, INDC(NDS)-0833, 2021). A site's number counts its element's sites in the structure's order.", "Spin–orbit coupling is left out, which can move the gradients at and beside Hf. In our tests it moved some heavy elements' by next to nothing, and Bi's in Bi₂Se₃ by over half.", "The gradient at Ni1, Ni2, Ni3 and Ni4 is less sure than the known error says. In our repeats of gradients over 0.3 × 10²¹ V/m² that passed our other checks, our DFT code's and VASP's sizes differed by over a quarter at 17 of 48 sites of Ni and 12 of 44 of Ir, against 4% of all others."], "caution": "Some of these results are doubtful; see the notes after them.", "structure": {"cell": {"a": 3.571, "c": 10.473}, "sites": [["Hf", "1a", 0, 0, 0], ["Ni", "1c", 0.5, 0.5, 0], ["Ni", "2e", 0, 0.5, 0.5], ["Ni", "2h", 0.5, 0.5, 0.3418], ["Ni", "4i", 0, 0.5, 0.1829], ["Si", "2g", 0, 0, 0.3396]], "relaxed_in": "r²SCAN", "starting_structure": "a calculated one from the Alexandria database"}, "values": {"sites": {"Hf": {"Vzz_1e21_V_per_m2": 4.87, "asymmetry": 0.0, "Vzz_axis": "along c", "isotope": "177Hf", "quadrupole_coupling_size_MHz": 397, "highest_NQR_line_MHz": 85.1}, "Ni1": {"Vzz_1e21_V_per_m2": -4.7, "asymmetry": 0.0, "isotope": "61Ni", "quadrupole_coupling_size_MHz": 18.4, "highest_NQR_line_MHz": 9.2}, "Ni2": {"Vzz_1e21_V_per_m2": -5.16, "asymmetry": 0.19, "isotope": "61Ni", "quadrupole_coupling_size_MHz": 20.2, "highest_NQR_line_MHz": 10.2}, "Ni3": {"Vzz_1e21_V_per_m2": -5.18, "asymmetry": 0.0, "isotope": "61Ni", "quadrupole_coupling_size_MHz": 20.3, "highest_NQR_line_MHz": 10.1}, "Ni4": {"Vzz_1e21_V_per_m2": -3.93, "asymmetry": 0.06, "isotope": "61Ni", "quadrupole_coupling_size_MHz": 15.4, "highest_NQR_line_MHz": 7.7}, "Si": {"Vzz_1e21_V_per_m2": 0.03}}}, "ground_state": {"method": "r²SCAN", "program": "our DFT code", "energy_above_hull_meV_per_atom": 23, "magnetic_order": "none"}, "notes_on_the_results": {"notes": ["At Ni1, Ni2, Ni3, Ni4 and Si, a coarser mesh of k-points may change the gradient by up to a quarter, or by 0.04 × 10²¹ V/m² where it is small.", "At Si the asymmetry comes out as 0.00. Only Vzz is given as a value, and it shows only that the gradient is near zero, since in a metal so small a one may be mostly the k-mesh's noise."]}, "run_times": {"this_property": ["Our DFT code, r²SCAN single point with electric field gradients (12 atoms, 1,352 k-points): 24 s on 16 vCPUs (AMD EPYC).", "Our DFT code, r²SCAN single point with electric field gradients (12 atoms, 726 k-points): 53 s on 4 vCPUs (AMD EPYC).", "Together these used 9.9 vCPU-minutes."]}}